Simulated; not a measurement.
{"formula": "Ba2Y(BO3)2Cl", "space_group": "P2_1/m", "property": "relaxed structure and formation energy", "method": {"name": "r²SCAN", "program": "dft", "known_error": "On oxides and halides in our tests, it missed measured formation enthalpies by 0.07 eV per atom and volumes by 1% on average. Its competing phases and elements may have used one too. Put on one zero, their energies agreed within 0.13 meV per atom in nine of ten, but about one magnetic run in fifty ended in another state."}, "notes": ["A learned potential took the relaxation's first steps, and DFT finished it. No distortion of lower symmetry was looked for, except any that an order of spins or orbitals brings, so the crystal may be unstable against one.", "The hull is built from a list of measured and predicted phases of these elements, in the same method. Most of those were relaxed by a learned potential and then loosely by DFT, which in a few left the potential's cell as it was.", "In our tests the cohesive energies of 22 transition metals missed by 0.4 eV per atom on average, and a compound carries its elements' errors in proportion.", "A label such as Ba1 counts that element's sites, in the structure's order.", "Our list of phases has no other structure of this formula, so none was compared.", "The gap in r²SCAN is typically 20 to 30% too narrow, by our tests."], "values": {"formation_energy_eV_per_atom": -3.196, "energy_above_hull_meV_per_atom": 0, "cohesive_energy_eV_per_atom": 6.44, "band_gap_eV": 4.76, "gap_is_direct": false, "least_direct_gap_eV": 4.86, "density_g_per_cm3": 4.47, "volume_Å3_per_atom": 16.01, "magnetic_order": "none", "dimensions_of_bonding": 3, "is_polar": false, "nearest_neighbours_Å": {"B–O": 1.35, "Y–O": 2.25, "Ba–O": 2.63, "Ba–Cl": 3.18}, "neighbours": {"Ba1": "8 O (7 at 2.73 to 2.97 and 1 at 3.39 Å) and 2 Cl at 3.54 Å [4 more O at 4.03 to 4.12 Å]", "Ba2": "5 O (2 at 2.63, 1 at 2.73 and 2 at 2.98 Å) and 4 Cl (1 at 3.18, 1 at 3.26 and 2 at 3.38 Å)", "Y": "7 O at 2.25 to 2.40 Å", "B1 and B2": "3 O at 1.35 to 1.39 Å", "O1": "1 B at 1.37 Å and 4 Ba (1 at 2.73, 1 at 2.83 and 2 at 2.98 Å)", "O2": "1 B at 1.35 Å, 1 Y at 2.28 Å and 3 Ba (2 at 2.97 and 1 at 3.39 Å)", "O3": "1 B at 1.38 Å, 1 Y at 2.25 Å and 2 Ba at 2.63 and 2.79 Å", "O4": "1 B at 1.39 Å, 2 Y at 2.29 and 2.40 Å and 1 Ba at 2.73 Å", "Cl": "6 Ba at 3.18 to 3.54 Å"}, "shortest_distances_of_other_pairs_Å": {"Ba–B": 3.15, "Y–Y": 3.74, "Ba–Y": 3.82, "Ba–Ba": 3.84}, "lowest_mixture_of_other_formulas": [{"formula": "Ba2(BO3)Cl", "space_group": "P-3m1", "share_of_atoms": 0.583, "formation_energy_eV_per_atom": -3.046, "structure_is_by_analogy": true}, {"formula": "YBO3", "space_group": "Cmcm", "share_of_atoms": 0.417, "formation_energy_eV_per_atom": -3.377, "structure_is_from": "the Materials Project"}], "energy_above_that_mixture_meV_per_atom": -12}, "structure": {"cell": {"a": 6.436, "b": 5.308, "c": 11.31, "beta": 96.08}, "sites": [["Ba", "2e", 0.0923, 0.25, 0.2061], ["Ba", "2e", 0.3428, 0.25, 0.5751], ["Y", "2e", 0.3471, 0.25, 0.9131], ["B", "2e", 0.6237, 0.25, 0.2746], ["B", "2e", 0.7895, 0.25, 0.9269], ["O", "2e", 0.4758, 0.25, 0.3535], ["O", "2e", 0.9924, 0.25, 0.9059], ["O", "4f", 0.2913, 0.5278, 0.7624], ["O", "4f", 0.3247, 0.5303, 0.0656], ["Cl", "2e", 0.8509, 0.25, 0.5862]], "relaxed_in": "r²SCAN", "before_relaxation": {"source": "a calculated one from the Materials Project", "space_group": "P2_1/m", "cell": {"a": 6.5, "b": 5.361, "c": 11.491, "beta": 95.78}, "sites": [["Ba", "2e", 0.0979, 0.25, 0.2059], ["Ba", "2e", 0.3383, 0.25, 0.5744], ["Y", "2e", 0.343, 0.25, 0.912], ["B", "2e", 0.6288, 0.25, 0.2751], ["B", "2e", 0.7861, 0.25, 0.9273], ["O", "2e", 0.4796, 0.25, 0.3532], ["O", "2e", 0.989, 0.25, 0.907], ["O", "4f", 0.286, 0.5283, 0.7616], ["O", "4f", 0.328, 0.5308, 0.0658], ["Cl", "2e", 0.848, 0.25, 0.5855]]}}, "notes_on_the_results": {"notes": ["Through its 8 O and 2 Cl, Ba1 shares faces with 1 Ba and 1 Y, edges with 8 Ba, 2 Y and 3 B, and corners with 2 Ba, 2 Y and 2 B. Through its 5 O and 4 Cl, Ba2 shares faces with 3 Ba, edges with 8 Ba, 1 Y and 2 B, and corners with 4 Ba and 1 B. Through its 7 O, Y shares a face with 1 Ba, edges with 3 Ba, 2 Y and 1 B, and corners with 2 Ba and 5 B. Through its 3 O, B1 shares edges with 3 Ba, and corners with 2 Ba and 2 Y. Through its 3 O, B2 shares edges with 2 Ba and 1 Y, and corners with 1 Ba and 3 Y.", "The formation energy is relative to bcc Ba, hcp Y (ferromagnetic in r²SCAN, unlike the real metal; the moments lower that metal by about 40 meV per Y atom), α-rhombohedral B, O₂ molecules and Cl₂ molecules.", "The relaxed crystal is itself among the listed phases, one from the Materials Project, and the Materials Project or the COD lists a sample in its space group.", "No moments survive from a start with parallel spins.", "The band gap is indirect, from the zone-boundary point k = (0.5, 0, 0) to Γ. The least direct gap lies at Γ. Here k is in the reciprocal axes of the conventional cell."]}, "run_times": {"relaxation_and_ground_state": ["r²SCAN single point (24 atoms, 24 k-points, spin-polarised): 22 s on 4 vCPUs (AMD EPYC).", "r²SCAN single point (24 atoms, 108 k-points): 9 s on 16 vCPUs (AMD EPYC).", "r²SCAN relaxation (24 atoms, 24 k-points, 6 steps): 12 s on 16 vCPUs (AMD EPYC).", "r²SCAN single point with band energies (24 atoms, 24 k-points, bands at 69 k-points): 11 s on 16 vCPUs (AMD EPYC).", "r²SCAN single point with band energies (24 atoms, 24 k-points, bands at 10 k-points): 15 s on 4 vCPUs (AMD EPYC).", "Together these used 11 vCPU-minutes."]}}